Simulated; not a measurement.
{"formula": "Ba3Pt8Sn", "space_group": "R3m", "property": "electric field gradients and quadrupole couplings", "method": {"name": "r²SCAN", "program": "dft", "known_error": "These runs use's own PAW data, which differ from the ground state's."}, "notes": ["The gradients are for atoms at rest. Vzz is the tensor's principal value of largest size. A coupling is the size of eQVzz/h, for the isotope's tabulated quadrupole moment Q (Stone, IAEA, INDC(NDS)-0833, 2021). A site's number counts its element's sites in the structure's order.", "Spin–orbit coupling is left out, which can move the gradients at and beside Pt and Sn. In our tests it moved some heavy elements' by next to nothing, and Bi's in Bi₂Se₃ by over half."], "caution": "Some of these results are doubtful; see the notes after them.", "structure": {"cell": {"a": 5.644, "c": 27.08}, "sites": [["Ba", "3a", 0, 0, 0], ["Ba", "3a", 0, 0, 0.1278], ["Ba", "3a", 0, 0, 0.5105], ["Pt", "3a", 0, 0, 0.3127], ["Pt", "3a", 0, 0, 0.8143], ["Pt", "9b", 0.1657, 0.8343, 0.8995], ["Pt", "9b", 0.1667, 0.8333, 0.396], ["Sn", "3a", 0, 0, 0.6442]], "relaxed_in": "r²SCAN", "starting_structure": "a calculated one from the Alexandria database"}, "values": {"sites": {"Ba1": {"Vzz_1e21_V_per_m2": 6.55, "asymmetry": 0.0, "isotope": "137Ba", "quadrupole_coupling_size_MHz": 37.4, "highest_NQR_line_MHz": 18.7}, "Ba2": {"Vzz_1e21_V_per_m2": -0.5, "asymmetry": 0.0, "isotope": "137Ba", "quadrupole_coupling_size_MHz": 2.86, "highest_NQR_line_MHz": 1.43}, "Ba3": {"Vzz_1e21_V_per_m2": -1.68, "asymmetry": 0.0, "isotope": "137Ba", "quadrupole_coupling_size_MHz": 9.57, "highest_NQR_line_MHz": 4.79}, "Pt1": {"Vzz_1e21_V_per_m2": -22.1, "asymmetry": 0.0, "Vzz_axis": "along c"}, "Pt2": {"Vzz_1e21_V_per_m2": -30.0, "asymmetry": 0.0, "Vzz_axis": "along c"}, "Pt3": {"Vzz_1e21_V_per_m2": -28.1, "asymmetry": 0.18, "Vzz_axis": "at 31° to its shortest bond (to Pt)"}, "Pt4": {"Vzz_1e21_V_per_m2": -27.0, "asymmetry": 0.21, "Vzz_axis": "at 35° to its shortest bond (to Pt)"}, "Sn": {"Vzz_1e21_V_per_m2": -11.9, "asymmetry": 0.0}}}, "ground_state": {"method": "r²SCAN", "program": "dft", "energy_above_hull_meV_per_atom": 77, "magnetic_order": "none"}, "notes_on_the_results": {"notes": ["By Löwdin's projections in the DFT code, Pt2's d orbitals hold 9.05 electrons, and dxy + dx²−y² − (dxz + dyz)/2 − dz² is +0.16, with z along the axis of Vzz; Pt3's d orbitals hold 9.03 electrons, and dxy + dx²−y² − (dxz + dyz)/2 − dz² is +0.17, with z along the axis of Vzz; Pt4's d orbitals hold 9.04 electrons, and dxy + dx²−y² − (dxz + dyz)/2 − dz² is +0.12, with z along the axis of Vzz. These counts move charge from anions to cations, so they compare only between sites with like neighbours, and to about 0.03 electron. A positive imbalance makes Vzz more positive, but uneven p orbitals, which aren't counted, often outweigh it.", "The gradient at Pt1, Pt2, Pt3 and Pt4 is what is left of large parts that cancel.", "At Ba1, Ba2, Ba3 and Sn, a coarser mesh of k-points may change the gradient by up to a quarter, or by 0.04 × 10²¹ V/m² where it is small.", "We haven't compared a gradient at Pt1, Pt2, Pt3 and Pt4 with measurement, so the known error doesn't cover it."]}, "run_times": {"this_property": ["r²SCAN single point with electric field gradients (12 atoms, 864 k-points): 87 s on 4 vCPUs (Intel Xeon).", "r²SCAN single point with electric field gradients on a coarser k-mesh as a check (12 atoms, 392 k-points): 97 s on 4 vCPUs (Intel Xeon).", "r²SCAN single point (12 atoms, 392 k-points): 39 s on 4 vCPUs (AMD EPYC).", "Together these used 15 vCPU-minutes."]}}